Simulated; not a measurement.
{"formula": "Li3TlPa2Se6", "space_group": "C2/m", "property": "Bader charges", "method": {"name": "r²SCAN+rVV10, with Bader's analysis of the density", "program": "our DFT code", "known_error": "In our tests on over 100 crystals, our DFT code's and VASP's mean charges of an element differed by 0.01 e in the median, and by about 0.3 e at most, in perchlorates, where our DFT code's match a calculation with all the electrons."}, "notes": ["Sites are numbered by element in the order of the structure's list, and are given only where an element's atoms differ by 0.05 e or more.", "A Bader charge is not an oxidation state: in a salt it's usually smaller, and in an alloy it also counts how the atoms share the space.", "Our own script averages the atoms' charges, and gives any maximum of the density on a bond between two like atoms of a non-metal or metalloid to those atoms.", "The values leave out spin–orbit coupling.", "The remaining notes are on the crystal's structure and ground state.", "Few compounds of Pa have been made, so a missing competing phase is likelier than usual.", "A partly filled 5f shell has several states in r²SCAN, and a calculation can end in one that is up to 0.1 eV per atom above the lowest, with another gap and another ranking of the magnetic orders.", "r²SCAN puts the filled 5f levels of protactinium too high and the empty ones too low, so the real gap may be much wider than r²SCAN's.", "With spin–orbit coupling a gap in r²SCAN+rVV10 is usually too narrow, so it needn't be nearer the real one than the gap without.", "r²SCAN+rVV10 can choose the wrong magnetic order, or give one to a crystal that really has none."], "caution": "The crystal's structure or ground state is in some doubt; see the notes after the results.", "values": {"mean_charges_e": {"Li": 0.91, "Tl": 0.49, "Pa": 2.08, "Se": -1.23}, "charges_of_unlike_sites_e": {"Se1": -1.29, "Se2": -1.17, "Se3": -1.22}, "mean_basin_volumes_Å3": {"Li": 4.4, "Tl": 30.2, "Pa": 21.6, "Se": 37.2}}, "structure": {"cell": {"a": 17.077, "b": 4.197, "c": 8.738, "beta": 98.75}, "sites": [["Li", "2a", 0, 0, 0], ["Li", "4i", 0.3453, 0, 0.7191], ["Tl", "2c", 0, 0, 0.5], ["Pa", "4i", 0.3377, 0, 0.1696], ["Se", "4i", 0.1649, 0, 0.0694], ["Se", "4i", 0.1874, 0, 0.6245], ["Se", "4i", 0.4988, 0, 0.2184]], "relaxed_in": "r²SCAN+rVV10", "starting_structure": "a calculated one from the Alexandria database"}, "ground_state": {"method": "r²SCAN+rVV10", "program": "our DFT code", "energy_above_hull_meV_per_atom": 74, "magnetic_order": "antiferromagnetic"}, "notes_on_the_results": {"notes": ["The remaining notes are on the crystal's structure and ground state.", "The ground state's moments on protactinium are the spins alone, without the orbital moments that spin–orbit coupling brings. The real moments on protactinium, and their order, may be quite different, or they may vanish.", "The ground state's band edges weren't searched for again with spin–orbit coupling, so its gap with that may be too wide."]}, "run_times": {"this_property": ["Our DFT code, r²SCAN+rVV10 single point with Bader charges (24 atoms, 80 k-points, spin-polarised): 4.4 min on 16 vCPUs (Intel Xeon)."]}}